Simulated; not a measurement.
{"formula": "ScCrAl5", "space_group": "P4/mmm", "property": "electric field gradients and quadrupole couplings", "method": {"name": "r²SCAN", "program": "dft", "known_error": "In our tests on 74 crystals, none a known magnet or with a U, 83 quadrupole couplings lay typically 10% from the measured ones, but small ones can be far off, and in four salts with nearly degenerate d orbitals Fe's Mössbauer splittings were mostly 1.6 to 3 times too large."}, "notes": ["The gradients are for atoms at rest. Vzz is the tensor's principal value of largest size. A coupling is the size of eQVzz/h, for the isotope's tabulated quadrupole moment Q (Stone, IAEA, INDC(NDS)-0833, 2021). A site's number counts its element's sites in the structure's order.", "The gradients are those of the magnetic state, whose order, uneven filling of the orbitals or slight distortion can give a site a gradient or an asymmetry that the structure's symmetry forbids. Where it makes a site's atoms differ, the largest is given. An NQR line leaves out the hyperfine field of that order, which would split it.", "The remaining notes are on the crystal's structure and ground state.", "r²SCAN puts the magnetic metals Cr, Fe and Co too low in energy beside many of their compounds, so one that has been made can seem unstable, most of all where that element is among its competing phases.", "r²SCAN can give a metal moments that are too large, or that the real one lacks, and can choose the wrong order."], "caution": "Some of these results are doubtful; see the notes after them.", "structure": {"cell": {"a": 4.289, "c": 6.613}, "sites": [["Sc", "1a", 0, 0, 0], ["Cr", "1b", 0, 0, 0.5], ["Al", "1c", 0.5, 0.5, 0], ["Al", "4i", 0, 0.5, 0.2919]], "relaxed_in": "r²SCAN", "starting_structure": "a calculated one from the Alexandria database"}, "values": {"sites": {"Sc": {"Vzz_1e21_V_per_m2": -2.4, "asymmetry": 0.0, "isotope": "45Sc", "quadrupole_coupling_size_MHz": 12.8, "highest_NQR_line_MHz": 2.73}, "Cr": {"Vzz_1e21_V_per_m2": -0.04, "asymmetry": 0.0, "isotope": "53Cr", "quadrupole_coupling_size_MHz": 0.161, "highest_NQR_line_MHz": 0.08}, "Al1": {"Vzz_1e21_V_per_m2": 1.44, "asymmetry": 0.0, "Vzz_axis": "along c", "isotope": "27Al", "quadrupole_coupling_size_MHz": 5.09, "highest_NQR_line_MHz": 1.53}, "Al2": {"Vzz_1e21_V_per_m2": 3.45, "asymmetry": 0.72, "Vzz_axis": "at right angles to c", "isotope": "27Al", "quadrupole_coupling_size_MHz": 12.2, "highest_NQR_line_MHz": 3.39}}}, "ground_state": {"method": "r²SCAN", "program": "dft", "energy_above_hull_meV_per_atom": 109, "magnetic_order": "antiferromagnetic"}, "notes_on_the_results": {"notes": ["By Löwdin's projections, Al1's p orbital along the axis of Vzz holds 0.68 electrons, and the two across it 0.79 each on average; Al2's p orbital along the axis of Vzz holds 0.59 electrons, and the two across it 0.81 each on average. These counts move charge from anions to cations, so they compare only between sites with like neighbours, and to about 0.03 electron. In our tests such counts followed large changes of a gradient, but not always those of about 10%.", "At Sc and Cr, a coarser mesh of k-points may change the gradient by up to a quarter, or by 0.04 × 10²¹ V/m² where it is small.", "The remaining notes are on the crystal's structure and ground state.", "Against the structure on which the magnetic orders were first compared, the lowest one's relaxation strains the crystal by up to 2.3%."]}, "run_times": {"this_property": ["r²SCAN single point with electric field gradients, 2 runs (14 atoms, spin-polarised): 7 s (384 k-points) and 25 s (768 k-points) on 16 vCPUs.", "r²SCAN single point (14 atoms, 392 k-points, spin-polarised): 20 s on 16 vCPUs (Intel Xeon).", "Together these used 14 vCPU-minutes."]}}